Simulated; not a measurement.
{"property": "capture of carriers at a defect's level", "host": "β-Ga₂O₃", "formula": "Ga2O3", "space_group": "C2/m", "defect": "Cr on a site of Ga", "symbol": "Cr_Ga", "level": "(+1/0)", "lies_on": "site 2 of Ga's 2 kinds (6 O at a mean 2.00 Å in the crystal)", "series": ["Capture at the levels of Cr_Ga in β-Ga₂O₃", "Capture at the (+1/0) level of Cr_Ga in β-Ga₂O₃, alone and with a neighbouring defect", "Capture at the (+1/0) level of defects on a site of Ga in β-Ga₂O₃", "Capture at the (+1/0) level of Cr on a cation's site, in several hosts"], "method": "Every value is calculated by DFT, and not measured, in our plane-wave PAW DFT code. Each is under its method's name: the screened hybrid HSE06; DD-r²SCAN, which is r²SCAN with a share of 1/ε∞ = 0.265 of unscreened exact exchange; the middle-range hybrid HISS; or plain r²SCAN, whose gap is too narrow. The cell has 170 sites, on r²SCAN's lattice, with one mean-value k-point and smooth cutoffs centred on 510 eV (HSE06 and HISS) and 540 eV (DD-r²SCAN and r²SCAN). Each charge's start came from a search of many sites, shapes and spins in r²SCAN and HSE06. HSE06 relaxed those starts. To find two states that a downhill path joins, one charge's structure is then given the other charge and relaxed. Each method relaxed both states at those spins, and followed each along the line through the minima, with closed shells kept unpolarised. Lower electronic states were searched for at both minima's structures, and not at the other points. The points take a looser SCF tolerance than the default, which moved a test's energy by under 0.2 meV. Where the carrier leaves its orbital on the defect, the difference of the two curves is extended as a straight line. Levels have Kumagai and Oba's correction (Phys. Rev. B 89, 195205), and count from that method's own band edges. The ions beyond the cell are added, as a second vibration that a point charge displaces, to the relaxation energies, Huang–Rhys factors, light, barriers and cross-sections. Cross-sections follow Alkauskas, Yan and Van de Walle (Phys. Rev. B 90, 075202), on each method's anharmonic curves. All take HSE06's electron–phonon coupling with the bands within 26 meV of the edge, uncorrected for the cell's charge, and a point charge's Sommerfeld factor at HSE06's harmonic mean mass. That analysis is by our own code. There is no spin–orbit coupling, dispersion term, vibrational entropy or narrowing of the gap by vibrations.", "lab_check": {"result": "This kind missed most of the marks that were set before it was compared with measurements. Only its levels passed. The figures are HSE06's, mostly for Si, Ge and GaN, and no gate oxide or silicon nitride was checked.", "levels": "Passed in HSE06 and DD-r²SCAN, and missed in the other two. 55 of 57 were found, and missed by 0.13 eV on average (10% of the gap), and by up to 0.67. DD-r²SCAN's missed by 0.13, HISS's by 0.18 and r²SCAN's by 0.28. Differences within a host missed by 0.14 eV, which is 90% of their mean size, though those over 0.2 eV had the right sign in 93% of pairs. The only three in oxides (Ga₂O₃ and ZnO) were all about 0.4 eV too shallow (34 to 71% of their depth). HSE06's gaps of GaN and AlN are 8% too narrow, and the other hybrids' 5 to 16% too wide. Oxides' gaps may be further off.", "relaxation_energies": "Missed. 20 were too large by 0.17 eV on average (53% of the measured mean), as an offset and not a factor, and the other hybrids' were larger still. In GaN about 0.07 eV of that comes from how the measured ones are defined. Changes within a host were good to 28%, and those over 0.1 eV had the right sign in 96% of pairs. Ten phonon energies were 37% too low, largely as they leave out the ions beyond the cell.", "light": "Missed. All 16 energies were too low, by 0.45 eV on average (17%; DD-r²SCAN's missed by 12% and HISS's by 11%) and by up to 1.3 in ZnO, though changes over 0.2 eV within a host all had the right sign. Ten widths in GaN were within 11% on average, but their order was unreliable.", "cross_sections": "Missed badly. 30 of 44 got a value. The 16 that release under three times their relaxation energy were off by a median factor of 10, and by up to 10⁵. The other 14 were off by a median factor of about 6,000, and by up to 10¹⁰ or more, nearly all too low, as were all 7 at attractive centres.", "barriers": "Missed. The cross-sections' own had a value for only 11, which missed by 0.02 eV on average, or as much as their size. Of the 16 classical barriers on the curves, 8 were under 0.1 eV, and the rest were 0.12 to 2.3 eV. So a high barrier or a small cross-section here doesn't show that the real capture is slow."}, "known_error": "A random sample, of 69 levels of 25 defects, was repeated in HSE06 in a cell about twice as large, at one k-point. In gaps over 2 eV the levels moved by 0.3% of the gap on average, the relaxation energies by 1.5% of their mean and the barriers by 5% of theirs. In narrower gaps those were 1.3%, 7% and 27%, the last mostly in a few cases. Cross-sections typically moved under twofold, but at worst by over 10⁵ (in Ge). By the later, fuller set of those repeats, about one in nine distances between the minima, and one in seven Huang–Rhys factors, moved by 10% or more. Searching 26 crossings in all coordinates changed their barriers by about 20% of their mean, and lowered 5 by over 0.1 eV. In a small cell, VASP's HSE06 repeated 172 sums of the two relaxation energies to 0.3% of their mean in the wider gaps, and to 0.5% in the narrower. In one more it ended in another electronic state, and was 55% higher. A barrier that rests on an extended curve is rough. Searching 47 defects again, with three times the random moves, found a state that was over 0.1 eV lower at 5 of their 154 stable charges (3%), all in oxides.", "definitions": "Q is the mass-weighted distance along the straight line from the higher charge's minimum (x = 0) to the lower's (x = 1). A charge's relaxation energy is its energy at the other's structure above its own minimum. Its phonon energy is from the cell's curvature along Q about that minimum, and its Huang–Rhys factor counts the phonons in its relaxation. A barrier on the curves is the least classical energy at which the two states meet, with the carrier at its band's edge. Tunnelling or a crossing off the line can make a real activation energy far lower, and a repulsive centre's field adds to it. Marcus's is (released − λ)²/4λ, for the mean relaxation energy λ, where the two are within twofold. A capture is inverted if it releases more than the final charge's relaxation energy. Light's energies are vertical ones, between the level and that band's edge. They're given where they lie in the gap and both charges keep the carrier on the defect, and don't show that it glows. A width is at half height, for a Gaussian. It takes one vibration along the line for all those in the cell, and so is narrower than they would give wherever soft and stiff ones both take part. A cross-section is for direct capture by many phonons alone, into one final structure, and is the coefficient over √(3kT/m), with the density-of-states mass. It leaves out capture through excited or hydrogen-like states, other vibrations, Auger capture and light, so a real one can be far larger. The carrier is taken to be in its band, though many oxides trap holes by themselves. A host's atom between the sites, with an empty site beside it, has sometimes just swung aside by about 1 Å, with its bonds whole. A small v is a vacancy.", "notes_with_values_in_HSE06_unless_they_name_another_method": ["In this host HSE06 traps a hole with no defect, about 0.24 eV from its band's edge. So a defect binds one only by as much as its level is deeper than that."], "band_gap_eV": {"HSE06": 4.21, "DD-r²SCAN": 5.54, "HISS": 5.39, "r²SCAN": 3.02}, "level_above_valence_band_eV": {"HSE06": 1.21, "DD-r²SCAN": 1.46, "HISS": 1.36, "r²SCAN": 0.8}, "distance_between_the_minima_u½Å": {"HSE06": 1.32, "DD-r²SCAN": 1.48, "HISS": 1.51, "r²SCAN": 1.26}, "longest_move_of_an_atom_Å": {"HSE06": 0.09, "DD-r²SCAN": 0.11, "HISS": 0.12, "r²SCAN": 0.08}, "part_of_each_relaxation_energy_from_ions_beyond_the_cell_eV": 0.3, "states": [{"charge": 1, "net_spin_μB": 2, "structure_in_HSE06": "One Cr lies on a 6-fold site of Ga, with 6 O at 1.84 to 2.02 Å.", "relaxation_energy_eV": {"HSE06": 0.92, "DD-r²SCAN": 0.97, "HISS": 1.02, "r²SCAN": 0.76}, "phonon_energy_meV": {"HSE06": 56, "DD-r²SCAN": 53, "HISS": 54, "r²SCAN": 52}, "Huang_Rhys_factor": {"HSE06": 15.0, "DD-r²SCAN": 16.0, "HISS": 17.0, "r²SCAN": 13.0}}, {"charge": 0, "net_spin_μB": 3, "structure_in_HSE06": "One Cr lies on a 6-fold site of Ga, with 6 O at 1.96 to 2.04 Å.", "relaxation_energy_eV": {"HSE06": 0.97, "DD-r²SCAN": 1.07, "HISS": 1.12, "r²SCAN": 0.85}, "phonon_energy_meV": {"HSE06": 56, "DD-r²SCAN": 53, "HISS": 53, "r²SCAN": 53}, "Huang_Rhys_factor": {"HSE06": 16.0, "DD-r²SCAN": 18.0, "HISS": 19.0, "r²SCAN": 14.0}}], "electron_capture": {"reaction": "Cr_Ga(+1) + e⁻ → Cr_Ga(0)", "centre": "attractive", "energy_released_eV": {"HSE06": 3.0, "DD-r²SCAN": 4.08, "HISS": 4.03, "r²SCAN": 2.22}, "Marcus's_barrier_eV": {"HSE06": 1.12, "DD-r²SCAN": 2.28, "HISS": 2.05, "r²SCAN": 0.62}, "emitted_light_eV": {"HSE06": 2.03, "DD-r²SCAN": 3.0, "HISS": 2.91, "r²SCAN": 1.37}, "its_width_at_0_K_eV": {"HSE06": 0.6, "DD-r²SCAN": 0.62, "HISS": 0.63, "r²SCAN": 0.56}, "absorbed_light_that_frees_the_carrier_eV": {"HSE06": 3.91, "DD-r²SCAN": 5.05, "HISS": 5.06, "r²SCAN": 2.98}, "doubts_on_the_cross_section": "In HSE06 the capture releases over three times its relaxation energy, where one vibration gives far too little, and other routes usually take over. An attractive centre often captures much faster through its hydrogen-like states.", "direct_multiphonon_cross_section_at_300_K_cm²": {"HSE06": "under 1e-24", "DD-r²SCAN": "under 1e-24", "HISS": "under 1e-24", "r²SCAN": 1.1e-23}, "in_HSE06": {"coupling_eV_per_u½Å": 0.0001, "coupling_taken_at": "Cr_Ga(0)", "Sommerfeld_factor_at_300_K": 7.7}}, "hole_capture": {"reaction": "Cr_Ga(0) + h⁺ → Cr_Ga(+1)", "centre": "neutral", "energy_released_eV": {"HSE06": 1.21, "DD-r²SCAN": 1.46, "HISS": 1.36, "r²SCAN": 0.8}, "barrier_rests_on_an_extended_curve_in": "r²SCAN", "barrier_on_the_curves_eV": {"HSE06": 0.03, "DD-r²SCAN": 0.07, "HISS": 0.03, "r²SCAN": 0.0}, "Marcus's_barrier_eV": {"HSE06": 0.02, "DD-r²SCAN": 0.05, "HISS": 0.02, "r²SCAN": 0.0}, "emitted_light_eV": {"HSE06": 0.29, "DD-r²SCAN": 0.49, "HISS": 0.34}, "absorbed_light_that_frees_the_carrier_eV": {"HSE06": 2.18, "DD-r²SCAN": 2.54, "HISS": 2.48, "r²SCAN": 1.65}, "direct_multiphonon_cross_section_at_300_K_cm²": {"HSE06": 5e-16, "DD-r²SCAN": 2.4e-16, "HISS": 5.5e-16, "r²SCAN": 8.3e-16}, "its_range_among_the_hybrids_in_decades": 0.4, "in_HSE06": {"coupling_eV_per_u½Å": 0.01, "coupling_taken_at": "Cr_Ga(+1)", "Sommerfeld_factor_at_300_K": 1.0, "coefficient_at_300_K_cm³_per_s": 3e-09, "cross_section_cm²": {"150 K": 6.7e-16, "450 K": 4.3e-16}, "its_activation_energy_near_300_K_eV": -0.01}}, "agreement_between_methods": {"the_level_lies": {"in the gap's lower half": "HSE06, DD-r²SCAN, HISS and r²SCAN"}, "the_lower_barrier_on_the_curves_is": {"the hole's": "HSE06, DD-r²SCAN, HISS and r²SCAN"}, "the_electron's_capture_is": {"inverted": "HSE06, DD-r²SCAN, HISS and r²SCAN"}, "the_hole's_capture_is": {"inverted": "HSE06, DD-r²SCAN, HISS and r²SCAN"}, "range_of_λ_among_the_hybrids_as_percent_of_its_mean": 12}, "atoms_in_HSE06": {"orbital_that_takes_the_carrier": "By Löwdin's projections at x = 0.5 and one k-point, which can make like atoms differ, it has 72% on Cr1 (mostly d) and 10% on O1 (mostly p), and 0% on the half of the atoms that is furthest from the defect.", "bonds_and_near_distances_that_change_most_Å_from_+1_to_0": ["O1–Cr1 1.844 → 1.960", "O2–Cr1 1.856 → 1.965", "Ga1–O2 2.027 → 1.937", "O3–Cr1 1.880 → 1.965", "Ga2–O3 2.007 → 1.937", "Ga3–O1 1.894 → 1.831"], "columns": "atom | place at x = 0, in Å from the defect's middle | move to x = 1, in Å | moments at x = 0 and 1, in μB | Bader charges likewise", "nearest_atoms": ["Cr1 | 0.00 0.00 0.00 | 0.03 -0.01 0.05 | 1.93 2.77 | 2.18 1.94", "O1 | -1.82 -0.01 -0.29 | -0.07 0.00 -0.06 | -0.03 0.04 | -1.22 -1.32", "O2 | 0.33 1.42 -1.15 | 0.04 0.08 -0.01 | 0.01 0.03 | -1.23 -1.32", "O3 | 0.33 -1.45 -1.15 | 0.03 -0.07 -0.01 | 0.03 0.03 | -1.25 -1.32", "O4 | 1.85 -0.01 0.64 | 0.07 0.00 0.04 | 0.00 0.01 | -1.29 -1.33", "O5 | -0.15 -1.48 1.37 | 0.01 -0.05 0.04 | 0.01 0.01 | -1.31 -1.33", "O6 | -0.15 1.48 1.37 | 0.02 0.03 0.03 | 0.01 0.01 | -1.31 -1.33", "Ga1 | 0.02 3.06 0.02 | 0.00 -0.02 -0.03 | 0.01 0.01 | 2.05 2.05", "Ga2 | 0.03 -3.06 0.00 | 0.00 0.01 -0.01 | 0.01 0.01 | 2.05 2.05", "Ga3 | -2.88 1.53 -0.61 | 0.00 -0.02 -0.02 | 0.00 0.01 | 1.98 1.98"]}, "curves_in_HSE06": {"columns": "x | Q in u½Å | the cell's energy in eV above its own minimum, of Cr_Ga(+1) | of Cr_Ga(0). Brackets mark a point that the curve leaves out, as one charge's electrons are changing their state there or before it, and a dash one that wasn't obtained.", "points": ["-1.86 | -2.45 | 2.618 | (5.947)", "-1.39 | -1.84 | 1.415 | 4.132", "-0.93 | -1.23 | 0.613 | 2.635", "-0.47 | -0.62 | 0.148 | 1.482", "0.00 | 0.00 | 0.000 | 0.674", "0.25 | 0.33 | 0.041 | 0.375", "0.50 | 0.66 | 0.160 | 0.165", "0.75 | 0.99 | 0.354 | 0.041", "1.00 | 1.32 | 0.620 | 0.000", "1.46 | 1.93 | 1.282 | 0.136", "1.97 | 2.61 | (1.878) | 0.594", "2.50 | 3.31 | – | 1.395", "3.06 | 4.05 | – | 2.596"]}, "host_crystal": {"primitive_cell_Å": ["0.0000 3.0398 0.0000", "-1.3888 0.0000 5.6410", "6.1283 -1.5199 0.0022"], "supercell_matrix": [[-2, -2, -1], [-4, 1, 0], [1, -1, -2]], "nearest_image_Å": 12.6, "means_over_directions_in_r²SCAN": {"optical_permittivity": 3.78, "static_permittivity": 11.0, "mean_longitudinal_optical_phonon_meV": 80}, "masses_of_one_band_and_valley_in_HSE06": {"electron": {"density_of_states": 0.27, "harmonic_mean": 0.27}, "hole": {"density_of_states": 3.7, "harmonic_mean": 3.6}}}, "run_times": ["HSE06 relaxation and search for lower electronic states in our DFT code, 3 runs (170 atoms): 28 to 70 s each on one H100.", "HSE06 in our DFT code: both charges' relaxations, the points of both curves, and the searches for lower electronic states (170 atoms): 292 s on one H100.", "HSE06 relaxation of the perfect supercell, and band edges in the primitive cell, in our DFT code (170 atoms): 19 s on one H200.", "HSE06 electron–phonon couplings with the band edges in our DFT code (170 atoms): 235 s on one H100.", "DD-r²SCAN in our DFT code: both charges' relaxations, the points of both curves, and the searches for lower electronic states (170 atoms): 414 s on one H100.", "DD-r²SCAN relaxation of the perfect supercell, and band edges in the primitive cell, in our DFT code (170 atoms): 17 s on one H200.", "HISS in our DFT code: both charges' relaxations, the points of both curves, and the searches for lower electronic states (170 atoms): 367 s on one H100.", "HISS relaxation of the perfect supercell, and band edges in the primitive cell, in our DFT code (170 atoms): 51 s on one H200.", "r²SCAN in our DFT code: both charges' relaxations, the points of both curves, and the searches for lower electronic states (170 atoms): 1,443 s on 32 vCPUs (AMD EPYC 9755).", "r²SCAN relaxation of the perfect supercell, and band edges in the primitive cell, in our DFT code (170 atoms): 20 s on 32 vCPUs (AMD EPYC)."]}